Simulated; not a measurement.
{"formula": "AgGaSe2", "space_group": "I-42d", "property": "point defect", "of": {"defect": "interstitial Ga"}, "method": {"name": "r²SCAN supercell at one k-point, searched from several starting structures in PBEsol, corrected for its size, and set against HSE06's band edges", "program": "VASP 6.6.1, with our DFT code for the band edges and the permittivity, and pydefect 0.10.1 for the correction", "known_error": "This sort of defect wasn't checked systematically, but donors' levels deeper than 0.1 eV were 0.4 eV from measured ones on average, and anion vacancies' 0.6 eV; formation energies were 0.5 eV off for Schottky and Frenkel pairs, nearly all in halides, and a like calculation of neutral oxygen vacancies was 0.8 eV off."}, "notes": ["The remaining notes are on the crystal's structure and ground state.", "r²SCAN puts Cu's and Ag's filled d levels too high, so such a compound's gap is typically 0.6 to 1.1 eV too narrow, and can close."], "caution": "Some of these results are doubtful; see the notes after them.", "values": {"host_band_gap_eV": 1.4, "stable_charges": [3, 1], "further_charges_may_be_stable": true, "transition_levels": [{"charges": "+3/+1", "above_valence_band_eV": 0.4, "below_conduction_band_eV": 1.0}], "formation_energy_with_fermi_level_at_valence_band_top_eV": {"+3": 0.44, "+2": 1.15, "+1": 1.24}, "formation_energy_with_fermi_level_in_mid_gap_eV": 1.94, "growth_for_these_energies": {"favours_the_defect": "most", "chemical_potentials_from_elements_at_0_K_eV": {"Ga": -0.6}, "in_equilibrium_with": ["elemental Ag", "solid GaSe from the Materials Project"]}, "opposite_growth": {"chemical_potentials_from_elements_at_0_K_eV": {"Ga": -1.9}, "in_equilibrium_with": ["solid AgSe₂ (structure by analogy)"], "adds_to_formation_energy_eV": 1.3}}, "structure": {"cell": {"a": 6.016, "c": 10.995}, "sites": [["Ag", "4a", 0, 0, 0], ["Ga", "4b", 0, 0, 0.5], ["Se", "8d", 0.2823, 0.25, 0.125]], "relaxed_in": "r²SCAN", "starting_structure": "a measured one from the Crystallography Open Database"}, "ground_state": {"method": "r²SCAN", "program": "our DFT code", "energy_above_hull_meV_per_atom": 0, "magnetic_order": "none"}, "notes_on_the_results": {"notes": ["Charges from +3 to +1 were calculated, in a supercell of 48 atoms whose images lie 11.0 Å apart. There, at one mean-value k-point, away from Γ, VASP relaxed 16 defect structures with PBEsol, and then, with r²SCAN, the best at each charge that the defect held. A relaxation stops, often at its first step in the second functional, once it is predicted to gain under 4 meV more in the first or 8 meV in the second, and that gain is counted. One that runs out of steps may have up to 50 meV left. The size correction (after Kumagai and Oba) uses a static permittivity of 10.6.", "Aligned by the mean electrostatic potential, HSE06's valence-band top lies 0.36 eV below r²SCAN's, and its conduction-band bottom 0.23 eV above r²SCAN's, whose gap is 0.81 eV with the supercell's settings. Unless it is said below, a deep level stays put while those edges move, so its depth changes by that edge's shift.", "The level (+3/+1) takes more than one electron at once (negative U), and there the charge +2 lies 0.31 eV higher.", "At a charge of +3, it has 4 Se at 2.47 to 2.52 Å, and one Ag atom has moved 3.3 Å away from it. At a charge of +1, it has 2 Ag at 2.66 to 2.69 Å, 4 Se at 2.83 to 3.02 Å and 2 Ga at 2.94 Å, and one Ag atom has moved 1.0 Å off its site.", "From its element at 0 K, whatever else that would form, it costs 0.60 eV less.", "At a charge of +2 the defect can capture a hole from the valence-band top, which frees 0.71 eV. Its luminescence isn't settled, since the runs of the two charges have the added atom or a neighbour in quite different places, which may be other forms, or only other sites of the same kind, so these numbers are only for information. The atoms then move, and give 0.85 eV to phonons, which is more than that, so it gives off no light. Of that relaxation, 0.06 eV is the correction for the cell's size, mostly for the ions' polarisation beyond it. The motion and its forces are only those within the cell. By the forces that set off that motion, the phonons' mean energy is 10 meV, and so the Huang–Rhys factor is 81. The two states' parabolas cross 0.01 eV up, which is the classical barrier to capture without light. Any error in HSE06's gap passes into these energies. This capture is at the level (+3/+2), 0.71 eV above the valence-band top and 0.69 eV below the conduction-band bottom. That isn't among the levels above, since the state at a charge of +2 misses being stable by 0.31 eV where it comes nearest. In that state, with one unpaired electron, it has 4 Se at 2.58 to 2.67 Å and 3 Ag at 2.61 to 2.99 Å. The atoms' path between the two charges isn't known, so the phonons' energy, the Huang–Rhys factor and the barrier can't be trusted.", "No run was made at a negative charge, since the search stops where PBEsol shows no level of the defect's own for more electrons, so such a state isn't ruled out. At charges of +3 and +1, six of the structures began with this Ga exchanged with a nearby Ag, or in a further void, between cations. Low-lying results were relaxed at neighbouring charges too. The promising ones were relaxed with r²SCAN too, and were to count only where they lay over 0.05 eV below the best other structure. In VASP's runs with r²SCAN, those led to a lower structure than the rest of the search did, by 0.43 eV at +3 and 0.28 eV at +1. At +3 this Ga has taken the place of one Ag, and lies 0.08 Å from that site. So the defect is there really Ga on Ag's site, with an interstitial Ag 3.40 Å away. At +3 that Ag has 4 Se at 2.59 to 2.77 Å, 2 Ag at 2.76 to 2.80 Å and 2 Ga at 2.99 Å. At +1 this Ga still lies between the sites, and has taken no other element's. No barrier between the forms was calculated, so a higher one may persist, with other levels. With a shallow or a trapped carrier, the defect keeps the form that it has at the charge which binds that carrier. Not every stable charge has that form, and a level between two forms holds only in equilibrium, since the atoms have to change places. At +2 two structures with this Ga as an ordinary interstitial are about equally low, so which of them the defect takes is uncertain. The distortions that might trap a carrier at +3 were sought only on the Ga and the atoms nearest it, which needn't include the displaced Ag. Once this Ga has the site of one Ag, and that atom lies about 4.5 Å away or more, the two are taken as separate defects, and aren't counted here. Those may together cost less.", "No charge more negative than +1 was calculated. The defect may rearrange again to take more carriers, so which of those are stable isn't known.", "These numbers aren't settled, and are only for information. With the Fermi level at the valence-band top, the formation energy came out at 2.63 eV at a charge of 0. Counted from the valence-band top, the runs put the level (+1/0) at 1.39 eV.", "The size correction reaches 1.8 eV, so the energy at a charge of +3 is less sure. Each charge's spin was chosen in PBEsol, at a k-point that splits degenerate levels, so a higher one may be the true one. Only its likeliest places were calculated, so a lower one may have been missed. Only the nearest neighbours are listed, so longer bonds may be left out."]}, "run_times": {"this_property": ["Our DFT code, r²SCAN single point (8 atoms, 75 k-points): 5 s on 4 vCPUs (Intel Xeon 6975P-C).", "Our DFT code, HSE06 single point with band energies (8 atoms, 75 k-points, bands at 2 k-points): 47 s on 16 vCPUs (AMD EPYC).", "Our DFT code, r²SCAN single point with band energies (8 atoms, 5×5×5 k-mesh, bands at 4 k-points): 12 s on 4 vCPUs (AMD EPYC).", "Our DFT code, r²SCAN DFPT Γ-point phonons, permittivity and Born charges with their ground state (8 atoms, 5×5×5 k-mesh, 5×5×5 k-mesh for the density and further k-points of its own for the field's response): 45 s on 16 vCPUs (AMD EPYC).", "pydefect, finite-size charge corrections, 27 runs: 2 to 4 s each on 4 vCPUs, summing to 74 s.", "Its runs, timed or not, include those on the perfect crystal, and any on an element, but not those behind its hull of competing phases."]}}